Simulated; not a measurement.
{"formula": "La3Pd2Sn4", "space_group": "C2/m", "property": "optical response and colour of a metal", "method": {"name": "r²SCAN", "program": "dft", "known_error": "In our tests on 21 metals, its reflectance near 633 nm missed the measured one by 4 percentage points in the median, but by 19 to 28 in copper, TiN and AuAl₂, and in an earlier test by 38 in VN."}, "notes": ["The spectrum is that of independent particles, without local fields or spin–orbit coupling. The free electrons' damping isn't calculated, but taken as 0.1 eV. The transitions between bands are smeared by 0.1 eV, and their lifetimes, which would smooth peaks and dips, are left out.", "A reflectance is a flat surface's at normal incidence, and the colour is that of its mirror reflection in daylight. They and ε are means over polarisations. The film is free-standing and has that mean ε, and the sunlight is AM1.5G. The sphere is far smaller than the wavelength, and a value for a range is a mean over photon energy.", "r²SCAN misplaces the f levels of La, so the transitions from or to them are unreliable.", "The lowest plasmon is taken as the first energy at which ε₁ rises through zero with an ε₂ under 2, or under 5 if that zero is sharp. The strongest peak of energy loss can lie far higher. Over 8 eV ε₁ often grazes zero, so the plasmon can be many eV wide, and another zero could have counted. Its energy hasn't been tested against measurement."], "structure": {"cell": {"a": 11.685, "b": 4.714, "c": 9.049, "beta": 105.65}, "sites": [["La", "2a", 0, 0, 0], ["La", "4i", 0.3701, 0, 0.3112], ["Pd", "4i", 0.3062, 0, 0.6277], ["Sn", "4i", 0.0863, 0, 0.3974], ["Sn", "4i", 0.2919, 0, 0.9248]], "relaxed_in": "r²SCAN", "starting_structure": "a calculated one from the Alexandria database"}, "values": {"unscreened_plasma_energy_of_free_electrons_eV": 2.58, "least_unscreened_plasma_energy_over_polarisations_eV": 1.69, "polarisation_of_plasmon_and_onset": "in the direction in which the crystal conducts best", "lowest_plasmon_eV": 12.43, "interband_onset_eV": null, "reflectance_percent": {"450 nm": 46, "550 nm": 48, "633 nm": 48, "650 nm": 48}, "permittivity_at_633_nm": {"ε1": 4.2, "ε2": 18}, "interband_ε2": {"0.5 eV": 43, "0.75 eV": 26, "1 eV": 21, "1.25 eV": 20, "1.5 eV": 19, "2 eV": 18, "3 eV": 12, "5 eV": 9.0}, "colour_CIELAB": {"L*": 75, "a*": -1, "b*": 2, "C*": 2}, "sunlight_absorbed_by_an_opaque_piece_percent": 50, "daylight_through_a_10_nm_film_percent": 27, "width_of_hyperbolic_range_eV": 0.0, "absorption_of_a_small_sphere_in_water_um2_per_um3": {"400 to 700 nm": 15, "700 to 1350 nm": 6.1}, "mean_interband_ε2_from_800_to_2500_nm": 24}, "ground_state": {"method": "r²SCAN", "program": "dft", "energy_above_hull_meV_per_atom": 15, "magnetic_order": "none"}, "notes_on_the_results": {"notes": ["The free electrons' plasma energy is 2.58 eV (3.1 along b, 2.7 at 11° from a and 1.7 at 26° from c). The plasmon is given for light polarised in the direction in which the crystal conducts best. That polarisation's ε₁ first rises through zero at 1.10 eV, but with an ε₂ of 19 that is too damped to count as a plasmon. The lowest zero that is sharp, or has little loss, is the plasmon at 12.43 eV.", "For light polarised in the direction in which the crystal conducts best, the ε₂ of the transitions between bands is already over 1 at 0.3 eV, the lowest energy that is looked at, so no onset is given. A clear window, in which it stays under 1 just above the plasmon, is looked for only where the plasmon lies under 5 eV.", "At 633 nm, by axis, ε is 1.0 + 24i at 16° from c, 5.6 + 13i at 32° from a and 6.0 + 15i along b. Depending on the polarisation, the reflectance runs from 42 to 56%, a contrast of 14 points.", "The absorption of a small sphere of it in water has no strong, clear peak between 0.5 and 5 eV, but rises to 59 μm² per μm³ by 5 eV. The sphere's plasmon needs ε₁ near −3.5 and a small ε₂.", "From 2.04 eV to 4.29 eV, ε₁ is negative for one polarisation and positive for another, and that is the widest of several such stretches. But to count as hyperbolic it has to be larger in size than ε₂ in both, and no such range is 0.05 eV wide. Within that stretch it comes nearest at 2.52 eV, where ε is −2.6 + 15i at 24° from c and 4.5 + 13i at 39° from a."]}, "run_times": {"this_property": ["r²SCAN single point with independent-particle optics (9 atoms, 240 k-points, 120-point k-mesh for the optics, 176 bands, k·p interpolation between the k-points): 2.8 min on 4 vCPUs (AMD EPYC)."]}}